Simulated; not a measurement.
{"formula": "HfCoAl", "space_group": "P-62m", "property": "magnetic ground state among collinear orders", "method": {"name": "r²SCAN", "program": "dft", "known_error": "On metals of V to Ni other than oxides and halides in our tests, it told rightly whether a magnet has a net moment or is an antiferromagnet in 82 of 96, made strong magnets' net moments 14% too large on average, and gave moments to 13 of 22 that have no magnetic order. Its competing phases and elements may have used any of our builds. Put on one zero, their energies agreed within 0.13 meV per atom in nine of ten, but about one magnetic run in fifty ended in another state."}, "notes": ["The moments are spins alone, and a site's is that within a sphere whose radius is about 0.4 of its atom's shortest bond.", "A label such as Co1 counts that element's sites, in the structure's order.", "The values with spin–orbit coupling rest on a further run, with no atom moved and the spins started along c. All the others leave it out.", "The polarisation is averaged over about 0.1 eV.", "Moments that are too large can reverse the polarisation's sign, as they do in iron.", "r²SCAN puts the magnetic metals Cr, Fe and Co too low in energy beside many of their compounds, so one that has been made can seem unstable, most of all where that element is among its competing phases.", "In our tests r²SCAN made most magnetic metals' net moments too large, a few by over half. A weak moment can be several times too large, and even a large one may not be real."], "caution": "Some of these results are doubtful; see the notes after them.", "values": {"magnetic_order": "ferrimagnetic", "kind_of_order_is_decided_in_this_method": false, "net_moment_μB_per_formula_unit": 0.29, "magnetisation_T": 0.074, "site_moments_μB": {"Co1": 0.89, "Co2": [0.92, -0.92]}, "spin_polarisation_at_fermi_level_percent": 0, "with_spin_orbit": {"sizes_of_spin_moments_μB": {"Co": 0.9}, "net_spin_moment_μB_per_formula_unit": 0.28}, "without_it_on_the_same_k_points": {"sizes_of_spin_moments_μB": {"Co": 0.91}, "net_spin_moment_μB_per_formula_unit": 0.29}, "list_of_orders": [{"order": "the ground state's order (spins opposed in none of the Co2–Co2 pairs at 3.25 Å, all at 4.03 Å and half of the Co1–Co2 pairs at 4.35 Å)", "energy_meV_per_magnetic_atom": -20}, {"order": "spins opposed in none of the Co2–Co2 pairs at 3.25 Å, 2/3 at 4.03 Å and 2/3 of the Co1–Co2 pairs at 4.35 Å", "energy_meV_per_magnetic_atom": -13.9}, {"order": "spins opposed in none of the Co2–Co2 pairs at 3.25 Å, 2/3 at 4.03 Å and 1/3 of the Co1–Co2 pairs at 4.35 Å", "energy_meV_per_magnetic_atom": -9.4}, {"order": "parallel spins (0.7 μB on Co)", "energy_meV_per_magnetic_atom": 0}]}, "structure": {"cell": {"a": 6.993, "c": 3.258}, "sites": [["Hf", "3f", 0.405, 0, 0], ["Co", "1a", 0, 0, 0], ["Co", "2d", "1/3", "2/3", 0.5], ["Al", "3g", 0.743, 0, 0.5]], "relaxed_in": "r²SCAN", "starting_structure": "a calculated one from the Open Quantum Materials Database"}, "ground_state": {"method": "r²SCAN", "program": "dft", "energy_above_hull_meV_per_atom": 11}, "notes_on_the_results": {"notes": ["By their coarse meshes of k-points, the list's energies can be several meV off.", "The magnetic order is undecided, since most of the net moment is that of Co spins, alone or in chains or layers, on which the other spins' couplings largely cancel, and no order was obtained that differs only in that these alternate. The values are for the one that ends lowest. Spins are parallel out to 3.26 Å, and opposed in all of the Co2–Co2 pairs at 4.04 Å and in half of the Co1–Co2 pairs at 4.35 Å.", "This is the lowest state found from ten collinear starts. The list's distances and energies, per Co, are from rougher runs with fewer k-points, on the structure relaxed from parallel spins. With the two compared states relaxed and with the full k-points, this state lies 22 meV per Co below parallel spins. The list leaves out further states, from −4.4 up."]}}